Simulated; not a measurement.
{"formula": "Sc2TiNi2", "space_group": "Immm", "property": "Bader charges", "method": {"name": "r²SCAN, with Bader's analysis of the density", "program": "our DFT code", "known_error": "In our tests on over 100 crystals, our DFT code's and VASP's mean charges of an element differed by 0.01 e in the median, and by about 0.3 e at most, in perchlorates, where our DFT code's match a calculation with all the electrons."}, "notes": ["A Bader charge is not an oxidation state: in a salt it's usually smaller, and in an alloy it also counts how the atoms share the space.", "Our own script averages the atoms' charges, and gives any maximum of the density on a bond between two like atoms of a non-metal or metalloid to those atoms.", "Electrons between the atoms, as in an electride, count as an atom's unless the density has a maximum there."], "values": {"mean_charges_e": {"Sc": 1.45, "Ti": 0.62, "Ni": -1.77}, "mean_basin_volumes_Å3": {"Sc": 12.0, "Ti": 15.6, "Ni": 22.1}}, "structure": {"cell": {"a": 3.978, "b": 5.234, "c": 8.048}, "sites": [["Sc", "4i", 0, 0, 0.2953], ["Ti", "2b", 0, 0.5, 0.5], ["Ni", "4g", 0, 0.2732, 0]], "relaxed_in": "r²SCAN", "starting_structure": "a calculated one from the Alexandria database"}, "ground_state": {"method": "r²SCAN", "program": "our DFT code", "energy_above_hull_meV_per_atom": 88, "magnetic_order": "none"}, "run_times": {"this_property": ["Our DFT code, r²SCAN single point with Bader charges (5 atoms, 1,080 k-points): 41 s on 4 vCPUs (Intel Xeon)."]}}